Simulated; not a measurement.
{"material": "amorphous SiO₂/largely crystalline HfO₂ with an oxide layer of 75% Nb and 25% Al", "family": "dipole layers between amorphous silica and largely crystalline hafnia", "design": {"dopant": "Nb", "codopant": "Al", "share": 25}, "added_cations_1e14_per_cm2": {"Al": 1.81, "Nb": 5.44}, "method": "Learned potentials made this structure. NEP89 quenched the two films, and PET-MAD relaxed them, and then, with every mass set to 25 u, melted the middle of the stack at 5000 K, held it at 3200 K for 4.5 ps, cooled it to 1400 K in 9 ps and then to 100 K, and relaxed it. r²SCAN at 500 eV (PAW, Γ point, dipole correction) then relaxed it for up to 12 steps, towards 0.12 eV/Å. Atoms tagged 0 stayed where the potentials put them, and those tagged 2 moved as one body. The undoped stacks' and crystalline oxides' values were calculated beforehand in the DFT code, with the same PAW files. A threshold shift is the vacuum step of a blank, which is the same stack with a layer of HfO₂, less this stack's.", "check_against_measurements": "This method missed its check: for six elements, differences between mean shifts were 0.32 V off, where 0.25 was allowed and predicting no change gives 0.44. That supports a large change's direction, and not its size. The other quantities are unchecked. Measured with Al alone, in other stacks: +40 mV for each 10¹⁴/cm² (Suarez-Segovia et al., IEEE Electron Device Letters), and +0.12 V for 0.56 nm of its oxide (Zheng et al., IEEE Transactions on Electron Devices, 2022). No measured shift was compared for Nb.", "limits": "There is no silicon channel, gate metal or fixed charge, and the layer was put at the interface by hand. The potentials have no explicit long-range electrostatics. PET-MAD's energies favour large dipoles more than r²SCAN's do, so it probably exaggerates differences between layers. The slab's free faces can set its gap. The melt's height is fixed by an assumed volume for each oxide, which the added thickness mostly repeats.", "note": "This is one small glass. Its step scatters from glass to glass by 0.6 to 1.2 V, depending on the layer, so only the mean of many is a prediction. A state's shares are as the DFT code divides it among the atoms, and another division would give other shares.", "zero_of_the_shifts": "The blank only adds HfO₂ to HfO₂, which should shift nothing, yet its vacuum step lies 0.26 ± 0.05 V from that of the stack with no layer, for an unknown cause. So the zero of these shifts is unsure by about that much, and those from the blank were mostly more negative than the measured ones. This layer's mean shift is negative from the blank and positive from the stack with no layer, so the calculation doesn't show which way it moves a threshold.", "threshold_shift_of_all_cells_V": {"mean": -0.023, "standard_error": 0.067, "cells": 127, "mean_from_the_stack_with_no_layer": 0.238}, "r2SCAN": {"vacuum_step_hafnia_less_silica_eV": -1.049, "slab_gap_eV": 2.869, "highest_filled_state_shares": {"O": 0.95, "Si": 0.0, "Hf": 0.05, "Nb": 0.0, "Al": 0.0}, "lowest_empty_state_shares": {"O": 0.31, "Si": 0.01, "Hf": 0.02, "Nb": 0.65, "Al": 0.0}, "threshold_shift_V": -0.053, "largest_force_left_eV_per_angstrom": 0.054, "dopants": {"Al": {"effective_coordination_number": 4.41, "oxygen_bond_angstrom": 1.824, "share_of_its_oxygens_on_Si": 0.11, "share_of_its_oxygens_on_Hf": 0.78}, "Nb": {"effective_coordination_number": 4.43, "oxygen_bond_angstrom": 1.901, "share_of_its_oxygens_on_Si": 0.28, "share_of_its_oxygens_on_Hf": 0.44}}, "Si_O_Si_bridges": 43, "oxygens_on_one_Si": 10, "O_O_bonds": 0}, "structure_from_the_learned_potentials": {"cell_angstrom": [10.5, 10.5, 29.0], "elements": "O Si O Si O O Si Si O Si O Si O O O O Si O O O O Si Si O O O Si O O O O O Si O O O O Si O O O O Si O O Si Si Si O O O Si O O Si O O O O O O Si Si O O O O O Si Si Si Si O O O O O Hf O Hf O Hf O O O O Hf O O O Hf O O O Hf Hf O O O O O Hf O O O Hf O O O O O Hf Hf Hf Hf Hf Hf O O Hf O O O O Hf Hf O Hf O O Hf O Hf O O O O Hf Hf Hf O O O O O Nb O Nb O Al O O O O Nb O O O O O O Nb Nb O Al O Nb O O O", "tags": "11000111100000111010100001100110101010001001010000001100100111111111110012121112111122121221121111122122122212211212212221221212222211112212121111111111111111111111111111", "positions_angstrom": [[1.163, 5.51, 13.359], [6.281, 1.29, 10.298], [5.775, 4.204, 5.345], [0.482, 7.724, 5.988], [7.397, 4.171, 7.355], [3.017, 3.695, 9.73], [3.28, 2.5, 10.823], [5.814, 9.631, 15.181], [8.263, 6.087, 17.731], [7.151, 4.893, 5.908], [1.87, 5.605, 8.223], [2.647, 4.184, 8.234], [4.549, 8.046, 6.246], [10.038, 4.964, 7.219], [6.847, 2.521, 9.395], [7.356, 5.354, 10.066], [6.384, 6.563, 9.625], [0.224, 9.252, 5.444], [7.479, 7.786, 9.646], [6.677, 8.81, 7.359], [4.687, 1.649, 10.548], [1.114, 0.074, 5.896], [10.056, 5.0, 5.588], [2.691, 8.866, 8.149], [0.391, 0.531, 7.264], [5.61, 3.354, 15.736], [3.927, 7.631, 11.119], [0.072, 7.45, 7.564], [1.223, 1.496, 5.115], [10.032, 5.678, 9.658], [0.193, 0.687, 14.907], [8.544, 4.627, 5.084], [2.471, 8.824, 9.735], [0.797, 4.043, 5.108], [2.047, 1.49, 10.504], [3.434, 2.932, 5.399], [6.773, 10.365, 9.584], [5.918, 7.465, 6.877], [4.088, 4.281, 7.498], [10.306, 6.548, 5.106], [4.552, 9.536, 14.196], [8.363, 1.619, 7.449], [0.286, 5.98, 8.244], [8.873, 3.659, 11.238], [2.669, 10.062, 5.95], [8.858, 5.205, 10.697], [9.507, 0.617, 8.072], [7.537, 9.067, 8.704], [5.611, 6.534, 8.169], [2.092, 7.518, 5.936], [8.942, 9.605, 8.177], [4.738, 3.371, 6.302], [8.928, 2.16, 13.441], [9.992, 1.069, 9.588], [7.131, 2.637, 7.839], [1.788, 3.089, 7.361], [4.182, 3.265, 18.037], [5.706, 2.26, 7.072], [6.842, 6.506, 5.94], [3.385, 7.359, 15.208], [3.902, 9.179, 10.516], [7.962, 2.817, 12.32], [3.38, 8.42, 14.0], [5.226, 6.755, 10.733], [3.78, 7.554, 12.698], [2.504, 7.281, 10.35], [7.073, 1.604, 11.704], [1.15, 9.617, 10.201], [0.695, 0.634, 10.614], [10.422, 1.557, 13.53], [1.808, 2.898, 5.724], [3.081, 8.616, 6.584], [7.324, 0.314, 18.426], [2.07, 9.017, 23.912], [1.158, 2.31, 17.468], [5.571, 9.015, 23.908], [5.568, 8.71, 16.555], [0.298, 6.588, 19.803], [2.355, 4.218, 15.747], [3.821, 2.618, 23.474], [2.156, 2.807, 19.722], [3.909, 1.702, 19.838], [0.334, 5.03, 18.333], [5.648, 5.901, 18.064], [3.824, 4.087, 22.083], [7.323, 4.086, 22.092], [4.418, 6.913, 16.787], [2.079, 6.574, 23.857], [0.624, 7.142, 15.393], [0.32, 4.09, 22.096], [7.32, 2.613, 23.479], [3.053, 1.591, 15.636], [5.419, 0.176, 20.278], [9.07, 6.573, 23.864], [3.761, 6.776, 19.817], [0.452, 1.606, 19.7], [7.175, 8.96, 14.71], [9.083, 0.316, 20.281], [3.795, 8.368, 18.26], [2.074, 3.766, 23.904], [7.325, 1.361, 21.893], [5.66, 9.476, 18.676], [3.829, 6.616, 21.898], [0.313, 1.364, 21.898], [2.086, 7.916, 20.122], [5.573, 5.205, 22.38], [0.318, 9.336, 22.098], [7.324, 6.614, 21.902], [2.104, 5.428, 20.25], [3.819, 9.336, 22.092], [9.069, 3.765, 23.912], [7.48, 1.794, 19.764], [2.086, 4.101, 17.991], [3.822, 7.867, 23.485], [1.901, 9.276, 18.639], [0.32, 7.869, 23.492], [9.071, 5.206, 22.388], [2.208, 0.213, 20.119], [5.572, 1.322, 23.844], [7.321, 7.866, 23.488], [3.82, 1.361, 21.892], [0.316, 8.068, 18.385], [7.323, 9.333, 22.094], [5.572, 6.572, 23.858], [9.091, 9.404, 18.661], [0.319, 2.618, 23.482], [5.513, 5.349, 20.318], [5.572, 10.449, 22.375], [0.323, 6.616, 21.906], [9.069, 9.017, 23.916], [2.069, 10.453, 22.381], [5.568, 3.764, 23.905], [7.712, 7.618, 16.168], [3.076, 5.914, 17.938], [5.596, 2.728, 20.067], [8.996, 5.45, 20.228], [2.069, 1.326, 23.849], [9.069, 10.453, 22.382], [7.331, 6.745, 19.677], [2.074, 5.206, 22.382], [7.176, 3.52, 18.44], [9.067, 1.323, 23.855], [6.061, 6.276, 15.454], [8.98, 7.97, 20.06], [9.15, 3.726, 16.344], [8.964, 4.312, 17.947], [3.142, 3.149, 12.302], [0.485, 8.912, 15.252], [9.942, 8.442, 13.577], [5.599, 4.222, 18.898], [9.328, 2.732, 19.349], [1.953, 9.146, 13.943], [0.249, 0.104, 18.429], [7.339, 8.301, 18.181], [2.28, 4.123, 13.886], [8.637, 6.304, 14.854], [0.955, 2.784, 13.765], [4.254, 4.851, 13.841], [1.693, 9.852, 16.558], [9.124, 6.116, 12.027], [5.826, 0.673, 15.731], [4.589, 1.868, 16.524], [9.988, 6.608, 13.657], [7.019, 3.923, 13.115], [1.37, 1.119, 16.207], [0.175, 0.731, 12.155], [5.906, 4.661, 14.471], [5.607, 7.952, 20.008], [9.285, 8.927, 16.447], [4.283, 0.643, 18.036]]}, "structure_after_r2SCAN": {"cell_angstrom": [10.5, 10.5, 29.0], "elements": "O Si O Si O O Si Si O Si O Si O O O O Si O O O O Si Si O O O Si O O O O O Si O O O O Si O O O O Si O O Si Si Si O O O Si O O Si O O O O O O Si Si O O O O O Si Si Si Si O O O O O Hf O Hf O Hf O O O O Hf O O O Hf O O O Hf Hf O O O O O Hf O O O Hf O O O O O Hf Hf Hf Hf Hf Hf O O Hf O O O O Hf Hf O Hf O O Hf O Hf O O O O Hf Hf Hf O O O O O Nb O Nb O Al O O O O Nb O O O O O O Nb Nb O Al O Nb O O O", "tags": "11000111100000111010100001100110101010001001010000001100100111111111110012121112111122121221121111122122122212211212212221221212222211112212121111111111111111111111111111", "positions_angstrom": [[1.222, 5.287, 13.242], [6.287, 1.238, 10.255], [5.775, 4.204, 5.345], [0.482, 7.724, 5.988], [7.397, 4.171, 7.355], [3.009, 3.644, 9.717], [3.283, 2.382, 10.729], [5.942, 9.358, 14.946], [8.394, 5.778, 17.52], [7.151, 4.893, 5.908], [1.87, 5.605, 8.223], [2.647, 4.184, 8.234], [4.549, 8.046, 6.246], [10.038, 4.964, 7.219], [6.849, 2.499, 9.39], [7.396, 5.292, 10.0], [6.428, 6.517, 9.596], [0.224, 9.252, 5.444], [7.493, 7.762, 9.621], [6.677, 8.81, 7.359], [4.699, 1.565, 10.473], [1.114, 0.074, 5.896], [10.056, 5.0, 5.588], [2.691, 8.866, 8.149], [0.391, 0.531, 7.264], [5.728, 3.115, 15.553], [3.924, 7.46, 11.055], [0.072, 7.45, 7.564], [1.223, 1.496, 5.115], [10.058, 5.632, 9.646], [0.246, 0.459, 14.813], [8.544, 4.627, 5.084], [2.482, 8.728, 9.724], [0.797, 4.043, 5.108], [2.086, 1.357, 10.345], [3.434, 2.932, 5.399], [6.759, 10.326, 9.547], [5.918, 7.465, 6.877], [4.088, 4.281, 7.498], [10.306, 6.548, 5.106], [4.675, 9.23, 13.968], [8.363, 1.619, 7.449], [0.286, 5.98, 8.244], [8.939, 3.513, 11.096], [2.669, 10.062, 5.95], [8.884, 5.086, 10.637], [9.507, 0.617, 8.072], [7.537, 9.067, 8.704], [5.611, 6.534, 8.169], [2.092, 7.518, 5.936], [8.942, 9.605, 8.177], [4.738, 3.371, 6.302], [9.0, 2.006, 13.331], [10.004, 1.018, 9.592], [7.131, 2.637, 7.839], [1.788, 3.089, 7.361], [4.328, 2.978, 17.844], [5.706, 2.26, 7.072], [6.842, 6.506, 5.94], [3.417, 7.18, 15.114], [3.893, 9.043, 10.551], [8.057, 2.672, 12.201], [3.422, 8.192, 13.87], [5.27, 6.65, 10.705], [3.706, 7.238, 12.606], [2.523, 7.153, 10.238], [7.116, 1.474, 11.644], [1.14, 9.485, 10.181], [0.733, 0.522, 10.552], [10.483, 1.386, 13.481], [1.808, 2.898, 5.724], [3.081, 8.616, 6.584], [7.463, 0.034, 18.192], [2.218, 8.702, 23.68], [1.337, 2.045, 17.341], [5.718, 8.7, 23.675], [5.708, 8.464, 16.339], [0.429, 6.31, 19.57], [2.491, 4.006, 15.646], [3.969, 2.302, 23.242], [2.315, 2.51, 19.582], [4.066, 1.415, 19.622], [0.469, 4.758, 18.123], [5.792, 5.6, 17.826], [3.971, 3.772, 21.851], [7.47, 3.77, 21.86], [4.547, 6.658, 16.593], [2.227, 6.259, 23.624], [0.735, 6.934, 15.259], [0.468, 3.774, 21.863], [7.468, 2.298, 23.246], [3.175, 1.345, 15.41], [5.562, -0.119, 20.048], [9.218, 6.258, 23.631], [3.913, 6.5, 19.605], [0.615, 1.319, 19.487], [7.304, 8.68, 14.484], [9.213, 0.017, 20.055], [3.948, 8.104, 18.059], [2.222, 3.45, 23.671], [7.472, 1.045, 21.66], [5.808, 9.19, 18.463], [3.976, 6.3, 21.665], [0.461, 1.048, 21.665], [2.222, 7.615, 19.902], [5.721, 4.889, 22.148], [0.466, 9.02, 21.866], [7.471, 6.298, 21.669], [2.261, 5.104, 19.993], [3.967, 9.02, 21.859], [9.216, 3.449, 23.679], [7.631, 1.497, 19.543], [2.246, 3.858, 17.901], [3.97, 7.551, 23.252], [2.046, 8.99, 18.427], [0.468, 7.553, 23.259], [9.218, 4.89, 22.155], [2.362, -0.086, 19.89], [5.72, 1.006, 23.612], [7.468, 7.55, 23.256], [3.967, 1.045, 21.66], [0.467, 7.782, 18.149], [7.47, 9.017, 21.861], [5.72, 6.256, 23.625], [9.232, 9.122, 18.46], [0.467, 2.302, 23.25], [5.667, 5.047, 20.078], [5.719, 10.134, 22.142], [0.47, 6.301, 21.674], [9.216, 8.701, 23.684], [2.217, 10.137, 22.148], [5.716, 3.448, 23.672], [7.827, 7.371, 15.985], [3.226, 5.656, 17.746], [5.755, 2.431, 19.852], [9.136, 5.139, 20.0], [2.216, 1.01, 23.616], [9.217, 10.137, 22.149], [7.474, 6.431, 19.451], [2.221, 4.89, 22.149], [7.325, 3.21, 18.209], [9.214, 1.007, 23.622], [6.153, 6.073, 15.242], [9.139, 7.66, 19.832], [9.341, 3.39, 16.15], [9.117, 4.009, 17.734], [3.145, 2.932, 12.237], [0.577, 8.708, 15.108], [10.03, 8.236, 13.468], [5.756, 3.92, 18.664], [9.48, 2.43, 19.137], [2.031, 8.977, 13.784], [0.39, -0.188, 18.226], [7.477, 8.006, 17.983], [2.349, 3.921, 13.806], [8.764, 6.019, 14.757], [1.011, 2.592, 13.778], [4.322, 4.637, 13.702], [1.845, 9.627, 16.369], [9.14, 5.943, 11.987], [5.937, 0.412, 15.467], [4.716, 1.596, 16.298], [10.092, 6.394, 13.566], [7.118, 3.794, 12.946], [1.507, 0.892, 16.044], [0.287, 0.602, 12.104], [5.984, 4.448, 14.305], [5.755, 7.655, 19.789], [9.383, 8.693, 16.277], [4.433, 0.368, 17.793]]}, "run_times": ["melt and quench of 2 cells with the learned potential PET-MAD, 64 runs (170 atoms): 2,141 to 6,332 s each on 4 vCPUs (AMD EPYC, Intel Xeon).", "r²SCAN relaxation, 128 runs (170 atoms): 119 to 1,205 s each on 16 vCPUs (AMD EPYC, Intel Xeon).", "HSE06 single point, 4 runs (170 atoms): 407 to 812 s each on 16 vCPUs (AMD EPYC)."]}